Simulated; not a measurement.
{"formula": "C6H6Br2Cl2CuN4", "space_group": "C2/c", "property": "relaxed structure and formation energy", "method": {"name": "r²SCAN+rVV10", "program": "dft", "known_error": "On molecular and organic crystals with hydrogen in our tests, none with a Hubbard U, it put 14 formation energies 0.1 eV per atom below their measured enthalpies, and made volumes 5% too small, on average. Its competing phases and elements may have used any of our builds. Put on one zero, their energies agreed within 0.13 meV per atom in nine of ten, but about one magnetic run in fifty ended in another state."}, "notes": ["The hull is built from a list of measured and predicted phases of these elements, in the same method. Most of those were relaxed by a learned potential and then loosely by DFT, which in a few left the potential's cell as it was.", "In our tests the cohesive energies of 22 transition metals missed by 0.4 eV per atom on average, and a compound carries its elements' errors in proportion.", "The formation energy leaves out zero-point energy, which matters with so much hydrogen, and in our tests those of compounds rich in N–H bonds lay 0.06 to 0.19 eV per atom below their measured enthalpies.", "The cohesive energy is relative to free atoms, and not to free molecules.", "An organic compound can lie far above the hull and still keep, since its bonds change only over high barriers.", "The groups are judged by their atoms' distances, and leave out bonds to metals.", "A label such as C1 counts that element's sites, in the structure's order.", "r²SCAN binds monovalent Cu in halides too weakly against divalent Cu and the metal, by 0.3 to 0.5 eV for each Cu atom in our tests against measurement. So it makes the real CuCl, CuBr and CuI unstable, and halides with less Cu too stable.", "Its gap is called direct or indirect in the zone of the magnetic cell, which is twice as large as the crystal's primitive cell and folds its bands.", "Without a U, the gap in r²SCAN+rVV10 of a compound with moments on an open d shell can be several times too narrow.", "r²SCAN+rVV10 can choose the wrong magnetic order, or give one to a crystal that really has none."], "values": {"formation_energy_eV_per_atom": -0.151, "energy_above_hull_meV_per_atom": 232, "cohesive_energy_eV_per_atom": 4.4, "band_gap_eV": 1.2, "gap_is_direct": false, "least_direct_gap_eV": 1.23, "density_g_per_cm3": 2.44, "volume_Å3_per_atom": 13.9, "magnetic_order": "antiferromagnetic", "kind_of_order_is_decided_in_this_method": true, "net_moment_μB_per_formula_unit": 0.0, "covalent_groups_of_non_metals_per_formula_unit": {"C3H3ClN2": 2}, "dimensions_of_bonding": 0, "is_polar": false, "nearest_neighbours_Å": {"N–H": 1.02, "C–H": 1.08, "C–N": 1.32, "C–Cl": 1.69, "Cu–N": 1.94, "Cu–Br": 2.41}, "neighbours": {"Cu": "2 N at 1.94 Å (153° apart) and 2 Br at 2.41 Å [CuN₂Br₂, with angles of 94, 95, 140 and 153°]", "C1": "2 N at 1.32 and 1.34 Å (111° apart) and 1 Cl at 1.69 Å", "C2 and C3": "1 H at 1.08 Å, 1 C at 1.36 Å and 1 N at 1.37 to 1.38 Å (C–C–N 106 to 109°)", "N1": "1 H at 1.02 Å and 2 C at 1.34 and 1.37 Å (C–N–C 108°)", "N2": "2 C at 1.32 and 1.38 Å (106° apart) and 1 Cu at 1.94 Å", "H1": "1 N at 1.02 Å, facing 1 Br at 2.44 Å (N–H···Br 149°)", "H2 and H3": "1 C at 1.08 Å", "Br": "1 Cu at 2.41 Å", "Cl": "1 C at 1.69 Å"}, "lowest_mixture_of_other_formulas": [{"formula": "NH4Cl", "space_group": "P-43m", "share_of_atoms": 0.357, "formation_energy_eV_per_atom": -0.706, "structure_is_from": "the Materials Project"}, {"formula": "C", "share_of_atoms": 0.286}, {"formula": "N2", "space_group": "P4_2/mnm", "share_of_atoms": 0.119, "formation_energy_eV_per_atom": -0.047, "structure_is_from": "the Materials Project"}, {"formula": "NH4Br3", "space_group": "Pnma", "share_of_atoms": 0.095, "formation_energy_eV_per_atom": -0.467, "structure_is_by_analogy": true}, {"formula": "CuBr2", "space_group": "C2/m", "share_of_atoms": 0.089, "formation_energy_eV_per_atom": -0.422, "structure_is_from": "the Materials Project"}, {"formula": "CuCl2", "space_group": "C2/m", "share_of_atoms": 0.054, "formation_energy_eV_per_atom": -0.804, "structure_is_from": "the Materials Project"}], "energy_above_that_mixture_meV_per_atom": 232}, "measured": ["The calculation began from the structure of COD 2001508 (Valle et al., Acta Crystallographica C, 1993, doi:10.1107/S0108270193001209).", "Measured: volume 14.90 Å³/atom (295 K, diffraction)."], "structure": {"cell": {"a": 8.092, "b": 12.46, "c": 11.583, "beta": 90.01}, "sites": [["Cu", "4e", 0, 0.1349, 0.25], ["C", "8f", 0.0223, 0.2605, 0.0409], ["C", "8f", 0.1061, 0.1744, 0.5973], ["C", "8f", 0.1135, 0.1157, 0.498], ["N", "8f", 0.0202, 0.2661, 0.5706], ["N", "8f", 0.0328, 0.1708, 0.4115], ["H", "8f", 0.0105, 0.3273, 0.8751], ["H", "8f", 0.1544, 0.1594, 0.6824], ["H", "8f", 0.1711, 0.0392, 0.4827], ["Br", "8f", 0.223, 0.4312, 0.7763], ["Cl", "8f", 0.1228, 0.3598, 0.1116]], "relaxed_in": "r²SCAN+rVV10", "before_relaxation": {"source": "a measured one from the Crystallography Open Database", "space_group": "C2/c", "cell": {"a": 8.277, "b": 12.72, "c": 11.887, "beta": 91}, "sites": [["Cu", "4e", 0, 0.1406, 0.25], ["C", "8f", 0.0186, 0.2636, 0.0424], ["C", "8f", 0.101, 0.1762, 0.5931], ["C", "8f", 0.1092, 0.1191, 0.4947], ["N", "8f", 0.022, 0.2651, 0.5693], ["N", "8f", 0.0342, 0.1784, 0.4108], ["H", "8f", 0.0179, 0.3003, 0.8924], ["H", "8f", 0.1486, 0.16, 0.6816], ["H", "8f", 0.1503, 0.0504, 0.4915], ["Br", "8f", 0.2302, 0.4253, 0.7748], ["Cl", "8f", 0.1168, 0.3629, 0.1113]]}}, "notes_on_the_results": {"notes": ["DFT reaches this structure both by itself and after a learned potential has taken the relaxation's first steps. No distortion of lower symmetry was looked for, except any that an order of spins or orbitals brings, so the crystal may be unstable against one.", "Its volume ends 7% smaller than in the measured structure from which it began. The calculation leaves out thermal and zero-point expansion.", "The strongest bonds, judged by their lengths, form separate CuC₆N₄H₆Br₂Cl₂ groups, and the shortest contact between those is H–Br at 2.44 Å. Between atoms other than H it is Br–Cl at 3.33 Å.", "The formation energy is relative to fcc Cu, graphite, N₂ molecules, H₂ molecules, solid Br₂ and Cl₂ molecules.", "Learned potentials relaxed some other structures of this formula and put them higher, and DFT didn't calculate them. The nearest is in space group P2_1/c, and is estimated to lie about 75 meV per atom higher.", "The relaxed crystal is itself among the listed phases, and the Materials Project or the COD lists a sample in its space group."]}, "run_times": {"relaxation_and_ground_state": ["The learned potential PET-MAD, first guess at the structure, which DFT may not use (42 atoms): 24 s on 4 vCPUs (AMD EPYC).", "r²SCAN+rVV10 single point, 15 runs: from 7 s (42 atoms, 16 k-points, light settings) to 23 s (84 atoms, 8 k-points, spin-polarised, light settings) on 16 vCPUs, summing to 3.9 min.", "r²SCAN+rVV10 relaxation, 6 runs (spin-polarised): from 32 s (42 atoms, 75 k-points, 2 steps) to 2.5 min (84 atoms, 48 k-points, 6 steps) on 16 vCPUs, summing to 6.4 min.", "r²SCAN+rVV10 single point with band energies, 2 runs (84 atoms, 48 k-points, spin-polarised): 2.3 min (bands at 77 k-points) and 3.1 min (bands at 41 k-points) on 16 vCPUs (Intel Xeon).", "Together these used 4.2 vCPU-hours."]}}